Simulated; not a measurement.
{"formula": "Ba3AcSb3", "space_group": "Cc", "property": "Mössbauer parameters", "of": {"nucleus": "121Sb"}, "method": {"name": "r²SCAN+rVV10", "program": "dft", "known_error": "In our tests its isomer shifts missed 16 measured ones by 0.5 mm/s on average, and its quadrupole couplings missed 83 measured ones of various elements, three of them Sb's, by 10% in the median."}, "notes": ["The parameters are for atoms at rest. Velocities are for the γ ray of 37.13 keV. The coupling is eQVzz, for the ground level's tabulated quadrupole moment Q of −543 mb (Stone, IAEA, INDC(NDS)-0833, 2021). A site's number counts its element's sites in the structure's order.", "The isomer shift is against InSb, from the density at the nucleus by a straight line that is fitted to the measured shifts of 16 sites. In our tests that line put InSb itself at +0.47 mm/s, and not at zero. How well it ranks similar crystals hasn't been tested.", "Spin–orbit coupling is left out, which can move the gradients at and beside Sb. In our tests it moved some heavy elements' by next to nothing, and Bi's in Bi₂Se₃ by over half.", "The remaining notes are on the crystal's structure and ground state.", "Without spin–orbit coupling, a narrow gap in r²SCAN+rVV10 of a compound of Sb, Te, Hg or Tl can be too wide as well as too narrow.", "With spin–orbit coupling a gap in r²SCAN+rVV10 is usually too narrow, so it needn't be nearer the real one than the gap without."], "structure": {"cell": {"a": 10.359, "b": 14.55, "c": 8.982, "beta": 125.05}, "sites": [["Ba", "4a", 0, 0.0034, 0], ["Ba", "4a", 0.1007, 0.2478, 0.2207], ["Ba", "4a", 0.3064, 0.1804, 0.8441], ["Ac", "4a", 0.0659, 0.4274, 0.8555], ["Sb", "4a", 0.2357, 0.3837, 0.6056], ["Sb", "4a", 0.3208, 0.0589, 0.4881], ["Sb", "4a", 0.4213, 0.3084, 0.222]], "relaxed_in": "r²SCAN+rVV10", "starting_structure": "a guess, made by putting other elements into another crystal's structure, and relaxing or resizing it with learned potentials"}, "values": {"sites": {"Sb1": {"isomer_shift_mm_per_s": 1.18, "quadrupole_coupling_mm_per_s": -2.67, "Vzz_1e21_V_per_m2": 6.08, "asymmetry": 0.48, "Vzz_axis": "at 84° to its shortest bond (to Ac)"}, "Sb2": {"isomer_shift_mm_per_s": 1.22, "quadrupole_coupling_mm_per_s": -1.79, "Vzz_1e21_V_per_m2": 4.09, "asymmetry": 0.14, "Vzz_axis": "at 79° to its shortest bond (to Ac)"}, "Sb3": {"isomer_shift_mm_per_s": 1.13, "quadrupole_coupling_mm_per_s": -3.49, "Vzz_1e21_V_per_m2": 7.96, "asymmetry": 0.06, "Vzz_axis": "at 83° to its shortest bond (to Ba)"}}, "mean_isomer_shift_mm_per_s": 1.18}, "ground_state": {"method": "r²SCAN+rVV10", "program": "dft", "energy_above_hull_meV_per_atom": 0, "magnetic_order": "none"}, "notes_on_the_results": {"notes": ["By Löwdin's projections, Sb1's valence shell holds 1.50 s and 3.91 p electrons, of which the p orbital along the axis of Vzz holds 1.29 electrons, and the two across it 1.31 each on average; Sb2's valence shell holds 1.50 s and 3.91 p electrons, of which the p orbital along the axis of Vzz holds 1.30 electrons, and the two across it 1.31 each on average; Sb3's valence shell holds 1.51 s and 3.92 p electrons, of which the p orbital along the axis of Vzz holds 1.28 electrons, and the two across it 1.32 each on average. These counts move charge from anions to cations, so they compare only between sites with like neighbours, and to about 0.03 electron. In our tests an imbalance of under 0.2 electron followed the gradient poorly. In a few test crystals an s electron was worth about −19 mm/s of shift, and a p electron +1."]}, "run_times": {"this_property": ["r²SCAN+rVV10 single point with electric field gradients (14 atoms, 72 k-points): 20 s on 16 vCPUs (AMD EPYC).", "r²SCAN+rVV10 single point (14 atoms, 72 k-points): 66 s on 16 vCPUs (Intel Xeon).", "Together these used 23 vCPU-minutes."]}}